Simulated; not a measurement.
{"formula": "BaLa2F8", "space_group": "C2/m", "property": "relaxed structure and formation energy", "method": {"name": "r²SCAN", "program": "dft", "known_error": "On oxides and halides in our tests, it missed measured formation enthalpies by 0.07 eV per atom and volumes by 1% on average. Its competing phases and elements may have used one too. Put on one zero, their energies agreed within 0.13 meV per atom in nine of ten, but about one magnetic run in fifty ended in another state."}, "notes": ["A learned potential took the relaxation's first steps, and DFT finished it. No distortion of lower symmetry was looked for, except any that an order of spins or orbitals brings, so the crystal may be unstable against one.", "The hull is built from a list of measured and predicted phases of these elements, in the same method. Most of those were relaxed by a learned potential and then loosely by DFT, which in a few left the potential's cell as it was.", "A label such as F1 counts that element's sites, in the structure's order.", "The formation energy is relative to bcc Ba, double hcp La and F₂ molecules.", "Our list of phases has no other structure of this formula, so none was compared.", "The gap of a halide in r²SCAN is typically 25 to 35% too narrow, by our tests."], "caution": "Some of these results are doubtful; see the notes after them.", "structure": {"cell": {"a": 7.348, "b": 11.025, "c": 4.44, "beta": 101.82}, "sites": [["Ba", "2a", 0, 0, 0], ["La", "4h", 0, 0.323, 0.5], ["F", "4g", 0, 0.2447, 0], ["F", "4i", 0.377, 0, 0.2043], ["F", "8j", 0.1862, 0.1358, 0.5663]], "relaxed_in": "r²SCAN", "before_relaxation": {"source": "a calculated one, made by putting other elements into a structure from the Materials Project or the Crystallography Open Database and relaxing it with the learned potential PET-OMat", "space_group": "C2/m", "cell": {"a": 7.394, "b": 11.112, "c": 4.498, "beta": 100.13}, "sites": [["Ba", "2a", 0, 0, 0], ["La", "4h", 0, 0.3233, 0.5], ["F", "4g", 0, 0.2479, 0], ["F", "4i", 0.3794, 0, 0.2136], ["F", "8j", 0.1856, 0.1373, 0.5671]]}}, "values": {"formation_energy_eV_per_atom": -4.389, "energy_above_hull_meV_per_atom": 39, "cohesive_energy_eV_per_atom": 5.93, "band_gap_eV": 7.34, "gap_is_direct": true, "least_direct_gap_eV": 7.34, "density_g_per_cm3": 5.35, "volume_Å3_per_atom": 16.0, "magnetic_order": "none", "dimensions_of_bonding": 3, "is_polar": false, "nearest_neighbours_Å": {"La–F": 2.38, "Ba–F": 2.7}, "neighbours": {"Ba": "12 F at 2.70 to 3.00 Å [BaF₁₂ cuboctahedron]", "La": "8 F at 2.38 to 2.46 Å", "F1": "2 La at 2.38 Å (138° apart) and 1 Ba at 2.70 Å", "F2": "2 La at 2.42 Å (107° apart) and 1 Ba at 2.73 Å", "F3": "2 La at 2.43 and 2.46 Å (110° apart) and 2 Ba at 2.98 and 3.00 Å"}, "shortest_distances_of_other_pairs_Å": {"La–La": 3.9}, "lowest_mixture_of_other_formulas": [{"formula": "Ba4La3F17", "space_group": "P1", "share_of_atoms": 0.545, "formation_energy_eV_per_atom": -4.361, "structure_is_by_analogy": true}, {"formula": "LaF3", "space_group": "P-3c1", "share_of_atoms": 0.455, "formation_energy_eV_per_atom": -4.508, "structure_is_from": "the Materials Project"}], "energy_above_that_mixture_meV_per_atom": 39}, "notes_on_the_results": {"notes": ["In a separate calculation of its elastic constants at 0 K, a strain lowered the structure's energy, so it came out mechanically unstable. These values are for it undistorted.", "The relaxed crystal is itself among the listed phases, one built by analogy with a form of BaY₂F₈.", "No moments survive from a start with parallel spins.", "The band gap is direct, at the zone-boundary point k = (0, 1, 0). The valence bands are as high at a point near k = (0, 0.44, 0), to within 0.01 eV. Here k is in the reciprocal axes of the conventional cell."]}, "run_times": {"relaxation_and_ground_state": ["The learned potential PET-MAD, first guess at the structure, which DFT may not use (11 atoms): 20 s on 4 vCPUs (AMD EPYC).", "r²SCAN single point, 2 runs (11 atoms): 10 s (54 k-points, spin-polarised) and 11 s (224 k-points) on 4 vCPUs (Intel Xeon 6975P-C).", "r²SCAN relaxation (11 atoms, 54 k-points, 5 steps): 3 s on one H100 GPU.", "r²SCAN single point with band energies, 2 runs (11 atoms, 54 k-points): 9 s (bands at 15 k-points) and 24 s (bands at 130 k-points) on 4 vCPUs (Intel Xeon).", "Together these used 4.9 vCPU-minutes and 3 s of an H100."]}}